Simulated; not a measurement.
{"formula": "BaSr4Te5", "space_group": "I4/mmm", "property": "effective masses", "method": {"name": "r²SCAN+rVV10 without spin–orbit coupling or phonons, as the bare bands' conductivity masses, averaged over each edge's carriers at 300 K", "program": "The DFT code and BoltzTraP2 26.3.1", "known_error": "In our tests against HSE06 with spin–orbit coupling, r²SCAN's mean masses were 8% off for the electrons of 12 semiconductors and 13% off for the holes of nine, which were mostly too light."}, "notes": ["A carrier's mass is the harmonic mean over directions.", "The distance to the next band is the least at one k-point, among the states within 0.1 eV of the edge.", "Spin–orbit coupling on its heavy atoms can change the masses markedly.", "Spin–orbit coupling splits a degenerate valence top, and can make the holes' density-of-states mass lighter.", "Coordinates of k are in the reciprocal axes of the conventional cell.", "The remaining notes are on the crystal's structure and ground state.", "The gap in r²SCAN+rVV10 is typically 20 to 30% too narrow, by our tests.", "With spin–orbit coupling a gap in r²SCAN+rVV10 is usually too narrow, so it needn't be nearer the real one than the gap without."], "structure": {"cell": {"a": 4.773, "c": 33.679}, "sites": [["Ba", "2a", 0, 0, 0], ["Sr", "4e", 0, 0, 0.201], ["Sr", "4e", 0, 0, 0.3986], ["Te", "2b", 0, 0, 0.5], ["Te", "4e", 0, 0, 0.1026], ["Te", "4e", 0, 0, 0.2997]], "relaxed_in": "r²SCAN+rVV10", "starting_structure": "a calculated one from the Alexandria database"}, "values": {"electron_mass_mₑ": 0.4, "electron_masses_by_direction_mₑ": {"in the ab plane": 0.28, "along c": 2.4}, "electron_density_of_states_mass_mₑ": 0.62, "effective_density_of_conduction_states_at_300_K_per_cm3": 1.2e+19, "conduction_bottom_at": "zone-boundary point k = (0, 0, 1)", "distance_to_the_next_conduction_band_eV": 0.23, "hole_mass_mₑ": 0.67, "hole_masses_by_direction_mₑ": {"in the ab plane": 0.65, "along c": 0.71}, "hole_density_of_states_mass_mₑ": 1.3, "effective_density_of_valence_states_at_300_K_per_cm3": 3.8e+19, "valence_top_at": "Γ", "distance_to_the_next_valence_band_eV": 0.0}, "ground_state": {"method": "r²SCAN+rVV10", "program": "dft", "energy_above_hull_meV_per_atom": 13, "magnetic_order": "none"}, "notes_on_the_results": {"notes": ["Two bands meet at the valence top."]}, "run_times": {"this_property": ["r²SCAN+rVV10 single point with band energies (10 atoms, 25 k-points, bands at 22 k-points): 21 s on 4 vCPUs (AMD EPYC).", "r²SCAN+rVV10 single point with band energies, 5 runs (10 atoms, 25 k-points): from 12 s (bands at 94 k-points) to 21 s (bands at 320 k-points) on 16 vCPUs (AMD EPYC), summing to 83 s.", "BoltzTraP2, band interpolation and Boltzmann transport (10 atoms, 9 bands, 525 irreducible k-points): 8 s on 4 vCPUs (Intel Xeon).", "Together these used 24 vCPU-minutes."]}}